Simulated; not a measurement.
{"series": "Knocking atoms off bare amorphous HfO₂, then modified (added HF: 1 in the cell, or 0.8 per nm²), along the normal", "what_changes": "the kicked atoms", "about": "These values are gathered from the members' own records, and the series may have further members that aren't given here. A pair of members is compared in the methods that have both. The methods disagree on it if two put it in opposite orders, each by more than any stated margin, and it's otherwise too close to tell if one is within that margin. Signs are counted likewise. A percentage is null where the mean size is within the margin. Agreement between methods doesn't show that they're right.", "quantities": [{"quantity": "the least kick that takes it off, in eV", "methods_and_checks": ["Molecular dynamics in r²SCAN in VASP, on few k-points, with each threshold found to within 3%. Where surfaces are compared, each has one site, chosen for its few bonds to the host, and beside a foreign atom if any is. It needn't be the easiest site. A group's atoms all get the same velocity, and the threshold for a recoil of just one of them could be quite different. A sample was searched again in other functionals. Three thresholds in r²SCAN were checked against electron-beam damage. A threshold's largest part is the energy to free an atom, which was checked by 24 elements' cohesive energies, without zero-point or spin–orbit terms. In r²SCAN those are a mean of 0.36 eV (6%) off, and the differences between elements 0.51 eV (25%), of which 94% have the right sign. The three thresholds meet the marks that were set beforehand, and those differences miss theirs, of 20%. Neither check has a surface of this sort, so it's unchecked."], "members": [{"member": "F from atom 93, with 1 bond to Hf", "note": "Its own record lists doubts.", "r²SCAN": 7.83}, {"member": "HfF from atom 92, with 5 bonds to O", "note": "HfFO₂ leaves. After a weaker kick it comes back while moving fast sideways, and might then bounce off. Its own record lists doubts.", "r²SCAN": 25.9}]}, {"quantity": "the frozen removal energy, in eV", "methods_and_checks": ["In VASP, on few k-points. The energy to take the kicked atoms far away with every atom frozen, theirs and the slab's, as single points on the r²SCAN structure. The slab and the free atoms are each neutral, and each the lowest that a few starting spins led to. The other methods start from r²SCAN's electronic states, and only rVV10 has long-range dispersion. Nothing relaxes, so it's more than a desorption energy. It can't be measured."], "members": [{"member": "F from atom 93, with 1 bond to Hf", "note": "Its own record lists doubts.", "r²SCAN": 7.22, "r²SCAN+rVV10": 7.25, "PBEsol": 7.52, "RPBE": 6.94, "HSE06": 7.04}, {"member": "HfF from atom 92, with 5 bonds to O", "note": "Its own record lists doubts.", "r²SCAN": 19.28, "r²SCAN+rVV10": 19.62, "PBEsol": 18.96, "RPBE": 17.01, "HSE06": 19.32}], "agreement": {"margin": 0.1, "all methods": {"on_each_member's_sign": {"agree": 2, "disagree": 0}, "on_each_pair's_order": {"agree": 1, "disagree": 0}}, "r²SCAN+rVV10 against r²SCAN": {"on_each_member's_sign": {"agree": 2, "disagree": 0}, "on_each_pair's_order": {"agree": 1, "disagree": 0}, "mean_difference": 0.185, "mean_absolute_difference_as_percent_of_the_mean_size": 1.4, "mean_absolute_difference_in_changes_between_members_as_percent_of_their_mean_size": 2.6}, "PBEsol against r²SCAN": {"on_each_member's_sign": {"agree": 2, "disagree": 0}, "on_each_pair's_order": {"agree": 1, "disagree": 0}, "mean_difference": -0.01, "mean_absolute_difference_as_percent_of_the_mean_size": 2.3, "mean_absolute_difference_in_changes_between_members_as_percent_of_their_mean_size": 5.1}, "RPBE against r²SCAN": {"on_each_member's_sign": {"agree": 2, "disagree": 0}, "on_each_pair's_order": {"agree": 1, "disagree": 0}, "mean_difference": -1.27, "mean_absolute_difference_as_percent_of_the_mean_size": 9.6, "mean_absolute_difference_in_changes_between_members_as_percent_of_their_mean_size": 16.5}, "HSE06 against r²SCAN": {"on_each_member's_sign": {"agree": 2, "disagree": 0}, "on_each_pair's_order": {"agree": 1, "disagree": 0}, "mean_difference": -0.07, "mean_absolute_difference_as_percent_of_the_mean_size": 0.8, "mean_absolute_difference_in_changes_between_members_as_percent_of_their_mean_size": 1.8}}}]}